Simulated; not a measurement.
{"formula": "MoMn3Ni12", "space_group": "P4/mmm", "property": "magnetic ground state among collinear orders", "method": {"name": "r²SCAN", "program": "dft", "known_error": "On metals of V to Ni other than oxides and halides in our tests, it told rightly whether a magnet has a net moment or is an antiferromagnet in 82 of 96, made strong magnets' net moments 14% too large on average, and gave moments to 13 of 22 that have no magnetic order. Its competing phases and elements may have used any of our builds. Put on one zero, their energies agreed within 0.13 meV per atom in nine of ten, but about one magnetic run in fifty ended in another state."}, "notes": ["The moments are spins alone, and a site's is that within a sphere whose radius is about 0.4 of its atom's shortest bond.", "A label such as Mn1 counts that element's sites, in the structure's order.", "Plain r²SCAN's moments in the antiferromagnetic metals that we tested were about right where the measured ones are large, but 1 to 2 μB too high where those are about 2 μB or less. Plain r²SCAN also gives moments, small or large, to many metals that have no magnetic order."], "caution": "Some of these results are doubtful; see the notes after them.", "values": {"magnetic_order": "antiferromagnetic", "kind_of_order_is_decided_in_this_method": false, "net_moment_μB_per_formula_unit": 0.0, "site_moments_μB": {"Mn1": [3.58, -3.58], "Mn2": [3.64, -3.64], "Ni2": [0.73, -0.73], "Ni3": [0.76, -0.76], "Ni4": [0.45, -0.45], "Ni5": [0.76, -0.76]}, "list_of_orders": [{"order": "the ground state's order (spins opposed in none of the Mn1–Mn2 pairs at 3.50 Å, none of the Mn1–Mn1 pairs at 3.56 Å and all of the Mn2–Mn2 pairs at 7.26 Å)", "energy_meV_per_magnetic_atom": -0.5}, {"order": "parallel spins", "energy_meV_per_magnetic_atom": 0}, {"order": "spins opposed in half of the Mn1–Mn2 pairs at 3.50 Å, none of the Mn1–Mn1 pairs at 3.56 Å and all of the Mn2–Mn2 pairs at 7.26 Å", "energy_meV_per_magnetic_atom": 36}, {"order": "spins opposed in all of the Mn1–Mn2 pairs at 3.50 Å, none of the Mn1–Mn1 pairs at 3.56 Å and all of the Mn2–Mn2 pairs at 7.26 Å", "energy_meV_per_magnetic_atom": 72}]}, "structure": {"cell": {"a": 3.561, "c": 14.261}, "sites": [["Mo", "1a", 0, 0, 0], ["Mn", "1b", 0, 0, 0.5], ["Mn", "2g", 0, 0, 0.2544], ["Ni", "1c", 0.5, 0.5, 0], ["Ni", "1d", 0.5, 0.5, 0.5], ["Ni", "2h", 0.5, 0.5, 0.2499], ["Ni", "4i", 0, 0.5, 0.1253], ["Ni", "4i", 0, 0.5, 0.3762]], "relaxed_in": "r²SCAN", "starting_structure": "a calculated one from the Alexandria database"}, "ground_state": {"method": "r²SCAN", "program": "dft", "energy_above_hull_meV_per_atom": 17}, "notes_on_the_results": {"notes": ["By their coarse meshes of k-points, the list's energies can be several meV off.", "The magnetic order is undecided, since the lowest states are too close to rank with confidence. One of them has a net moment of 17.3 μB per formula unit, and the values are for another. Spins are parallel out to 7.01 Å, and opposed in 1/6 of the Ni3–Ni3 pairs at 7.13 Å and in all of the Mn2–Mn2 pairs at 7.26 Å. That leaves out the Ni atoms with smaller moments.", "This is the lowest state found from 16 collinear starts. The list's distances and energies, per magnetic atom, are from rougher runs with fewer k-points, on the structure relaxed from parallel spins. With the full k-points, and relaxed only where that promised a gain, this state lies 0.8 meV per magnetic atom below parallel spins. Relaxing this order promised next to no gain, so its structure is the one to which the parallel start relaxed. The list leaves out further states, from +51 up. The atoms that count as magnetic here are all of the Mn and 7/12 of the Ni."]}}